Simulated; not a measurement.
{"series": "A metal's adatom takes a ligand from the terrace and desorbs (the metal and its face: Mo on Mo(110); the element that it takes: F; the atoms of that element that it already has: 2; the atoms of that element on the cell's terrace: 4)", "what_changes": "its other ligands, which are O atoms", "about": "These values are gathered from the members' own records, and the series may have further members that aren't given here. A pair of members is compared in the methods that have both. The methods disagree on it if two put it in opposite orders, each by more than any stated margin, and it's otherwise too close to tell if one is within that margin. Signs are counted likewise. A percentage is null where the mean size is within the margin. Agreement between methods doesn't show that they're right.", "quantities": [{"quantity": "the barrier to the ligand's uptake, from the lowest earlier minimum, in eV", "methods_and_checks": ["Plane-wave PAW DFT on slabs in the DFT code, with no zero-point terms. A learned potential proposed the structures, r²SCAN+rVV10 converged them, and any other method is a single point on those. This sort of step hasn't been checked against measurements. In a related check of 14 measured bonds of H, O, Cl and I atoms to metals, r²SCAN+rVV10 overbound by a mean 12% (28% in the four with a halogen), where RPBE erred by 5%. RPBE has no dispersion term, so can put a state that dispersion binds, as it does a large adsorbed molecule, far too high. The methods' agreement is therefore also counted without it. Each member's path starts from just one arrangement. So a difference of several tenths of an eV, or as much as a barrier itself, may only reflect the side from which the ligand comes, or a missed path."], "members": [{"member": "0", "note": "Its own record lists a doubt. It counts from a form of the surface 0.12 eV below the prepared one. The barrier counts from before a move of 1.0 Å to the path's start, whose own saddle wasn't located. Its path ends 0.20 eV above the lowest adsorbed product found. ", "r²SCAN+rVV10": 0.93, "rev-vdW-DF2": 0.89, "RPBE": 0.9}, {"member": "1", "note": "Its own record lists a doubt. It counts from a form of the surface 0.23 eV below the prepared one. The barrier counts from before a move of 2.5 Å to the path's start, whose own saddle wasn't located. Its path ends 0.40 eV above the lowest adsorbed product found. ", "r²SCAN+rVV10": 0.71, "rev-vdW-DF2": 0.65, "RPBE": 0.66}], "agreement": {"margin": 0.03, "all methods but RPBE": {"on_each_member's_sign": {"agree": 2, "disagree": 0}, "on_each_pair's_order": {"agree": 1, "disagree": 0}}, "all methods": {"on_each_member's_sign": {"agree": 2, "disagree": 0}, "on_each_pair's_order": {"agree": 1, "disagree": 0}}, "rev-vdW-DF2 against r²SCAN+rVV10": {"on_each_member's_sign": {"agree": 2, "disagree": 0}, "on_each_pair's_order": {"agree": 1, "disagree": 0}, "mean_difference": -0.05, "mean_absolute_difference_as_percent_of_the_mean_size": 6.1, "mean_absolute_difference_in_changes_between_members_as_percent_of_their_mean_size": 9.1}, "RPBE against r²SCAN+rVV10": {"on_each_member's_sign": {"agree": 2, "disagree": 0}, "on_each_pair's_order": {"agree": 1, "disagree": 0}, "mean_difference": -0.04, "mean_absolute_difference_as_percent_of_the_mean_size": 4.9, "mean_absolute_difference_in_changes_between_members_as_percent_of_their_mean_size": 9.1}}}, {"quantity": "the reaction energy of the ligand's uptake, to the lowest adsorbed product found, in eV", "methods_and_checks": ["Plane-wave PAW DFT on slabs in the DFT code, with no zero-point terms. A learned potential proposed the structures, r²SCAN+rVV10 converged them, and any other method is a single point on those. This sort of step hasn't been checked against measurements. In a related check of 14 measured bonds of H, O, Cl and I atoms to metals, r²SCAN+rVV10 overbound by a mean 12% (28% in the four with a halogen), where RPBE erred by 5%. RPBE has no dispersion term, so can put a state that dispersion binds, as it does a large adsorbed molecule, far too high. The methods' agreement is therefore also counted without it."], "members": [{"member": "0", "note": "Its own record lists a doubt. It counts from a form of the surface 0.12 eV below the prepared one.", "r²SCAN+rVV10": 0.64, "rev-vdW-DF2": 0.55, "RPBE": 0.35}, {"member": "1", "note": "Its own record lists a doubt. It counts from a form of the surface 0.23 eV below the prepared one.", "r²SCAN+rVV10": 0.2, "rev-vdW-DF2": 0.13, "RPBE": 0.1}], "agreement": {"margin": 0.03, "all methods but RPBE": {"on_each_member's_sign": {"agree": 2, "disagree": 0}, "on_each_pair's_order": {"agree": 1, "disagree": 0}}, "all methods": {"on_each_member's_sign": {"agree": 2, "disagree": 0}, "on_each_pair's_order": {"agree": 1, "disagree": 0}}, "rev-vdW-DF2 against r²SCAN+rVV10": {"on_each_member's_sign": {"agree": 2, "disagree": 0}, "on_each_pair's_order": {"agree": 1, "disagree": 0}, "mean_difference": -0.08, "mean_absolute_difference_as_percent_of_the_mean_size": 19.0, "mean_absolute_difference_in_changes_between_members_as_percent_of_their_mean_size": 4.5}, "RPBE against r²SCAN+rVV10": {"on_each_member's_sign": {"agree": 2, "disagree": 0}, "on_each_pair's_order": {"agree": 1, "disagree": 0}, "mean_difference": -0.195, "mean_absolute_difference_as_percent_of_the_mean_size": 46.4, "mean_absolute_difference_in_changes_between_members_as_percent_of_their_mean_size": 43.2}}}, {"quantity": "the desorption energy of the lowest adsorbed product found, in eV", "methods_and_checks": ["Plane-wave PAW DFT on slabs in the DFT code, with no zero-point terms. A learned potential proposed the structures, r²SCAN+rVV10 converged them, and any other method is a single point on those. This sort of step hasn't been checked against measurements. In a related check of 14 measured bonds of H, O, Cl and I atoms to metals, r²SCAN+rVV10 overbound by a mean 12% (28% in the four with a halogen), where RPBE erred by 5%. RPBE has no dispersion term, so can put a state that dispersion binds, as it does a large adsorbed molecule, far too high. The methods' agreement is therefore also counted without it."], "members": [{"member": "0", "note": "Its own record lists a doubt.", "r²SCAN+rVV10": 4.35, "rev-vdW-DF2": 4.36, "RPBE": 3.11}, {"member": "1", "note": "Its own record lists a doubt.", "r²SCAN+rVV10": 4.8, "rev-vdW-DF2": 4.38, "RPBE": 2.83}], "agreement": {"margin": 0.03, "all methods but RPBE": {"on_each_member's_sign": {"agree": 2, "disagree": 0}, "on_each_pair's_order": {"agree": 0, "disagree": 0, "too_close_to_tell": 1}}, "all methods": {"on_each_member's_sign": {"agree": 2, "disagree": 0}, "on_each_pair's_order": {"agree": 0, "disagree": 1}}, "rev-vdW-DF2 against r²SCAN+rVV10": {"on_each_member's_sign": {"agree": 2, "disagree": 0}, "on_each_pair's_order": {"agree": 0, "disagree": 0, "too_close_to_tell": 1}, "mean_difference": -0.205, "mean_absolute_difference_as_percent_of_the_mean_size": 4.7, "mean_absolute_difference_in_changes_between_members_as_percent_of_their_mean_size": 95.6}, "RPBE against r²SCAN+rVV10": {"on_each_member's_sign": {"agree": 2, "disagree": 0}, "on_each_pair's_order": {"agree": 0, "disagree": 1}, "mean_difference": -1.6, "mean_absolute_difference_as_percent_of_the_mean_size": 35.1, "mean_absolute_difference_in_changes_between_members_as_percent_of_their_mean_size": 162.2}}}, {"quantity": "the reaction energy, to the product in the gas, in eV", "methods_and_checks": ["Plane-wave PAW DFT on slabs in the DFT code, with no zero-point terms. A learned potential proposed the structures, r²SCAN+rVV10 converged them, and any other method is a single point on those. This sort of step hasn't been checked against measurements. In a related check of 14 measured bonds of H, O, Cl and I atoms to metals, r²SCAN+rVV10 overbound by a mean 12% (28% in the four with a halogen), where RPBE erred by 5%. RPBE has no dispersion term, so can put a state that dispersion binds, as it does a large adsorbed molecule, far too high. The methods' agreement is therefore also counted without it."], "members": [{"member": "0", "note": "Its own record lists a doubt. It counts from a form of the surface 0.12 eV below the prepared one.", "r²SCAN+rVV10": 4.99, "rev-vdW-DF2": 4.91, "RPBE": 3.46}, {"member": "1", "note": "Its own record lists a doubt. It counts from a form of the surface 0.23 eV below the prepared one.", "r²SCAN+rVV10": 5.0, "rev-vdW-DF2": 4.52, "RPBE": 2.93}], "agreement": {"margin": 0.03, "all methods but RPBE": {"on_each_member's_sign": {"agree": 2, "disagree": 0}, "on_each_pair's_order": {"agree": 0, "disagree": 0, "too_close_to_tell": 1}}, "all methods": {"on_each_member's_sign": {"agree": 2, "disagree": 0}, "on_each_pair's_order": {"agree": 0, "disagree": 0, "too_close_to_tell": 1}}, "rev-vdW-DF2 against r²SCAN+rVV10": {"on_each_member's_sign": {"agree": 2, "disagree": 0}, "on_each_pair's_order": {"agree": 0, "disagree": 0, "too_close_to_tell": 1}, "mean_difference": -0.28, "mean_absolute_difference_as_percent_of_the_mean_size": 5.6, "mean_absolute_difference_in_changes_between_members_as_percent_of_their_mean_size": null}, "RPBE against r²SCAN+rVV10": {"on_each_member's_sign": {"agree": 2, "disagree": 0}, "on_each_pair's_order": {"agree": 0, "disagree": 0, "too_close_to_tell": 1}, "mean_difference": -1.8, "mean_absolute_difference_as_percent_of_the_mean_size": 36.0, "mean_absolute_difference_in_changes_between_members_as_percent_of_their_mean_size": null}}}]}